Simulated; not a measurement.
{"material": "amorphous SiO₂/largely crystalline HfO₂ with an oxide layer of Ho, at 3.6×10¹⁴ cations/cm²", "family": "thinner and thicker dipole layers between amorphous silica and largely crystalline hafnia", "design": {"dopant": "Ho", "codopant": null, "share": 50, "cations": 4}, "added_cations_1e14_per_cm2": {"Ho": 3.63}, "method": "Learned potentials made this structure. NEP89 quenched the two films, and PET-MAD relaxed them, and then, with every mass set to 25 u, melted the middle of the stack at 5000 K, held it at 3200 K for 4.5 ps, cooled it to 1400 K in 9 ps and then to 100 K, and relaxed it. r²SCAN in our DFT code at 500 eV (PAW, Γ point, dipole correction) then relaxed it for up to 12 steps, towards 0.12 eV/Å. Atoms tagged 0 stayed where the potentials put them, and those tagged 2 moved as one body. The undoped stacks' and crystalline oxides' values were calculated beforehand in our DFT code, with the same PAW files. A threshold shift is the vacuum step of a blank, which is the same stack with a layer of HfO₂, less this stack's. The learned potential is poor for open 4f shells, so it melted Y in place of Ho, and only the DFT relaxation tells the two apart. There Ho is trivalent, with its 4f electrons held in the core, so their levels are left out of the gap. The blank's layer has as many cations as this one. What HSE06 adds to the blank is taken from a blank with eight. No cell was tested for whether bonds still join the silica to the hafnia.", "check_against_measurements": "At this dose the method failed its check. With La, Al and Y, mean shifts from the blank were 0.165 V off, where predicting no shift gives 0.166, though the three came out in the measured order. From the stack with no layer, which wasn't the check's zero, they were 0.05 V off. The measured values were interpolated or scaled from other doses, and the other elements and quantities are unchecked at this one. No measured shift was compared for Ho.", "limits": "There is no silicon channel, gate metal or fixed charge, and the layer was put at the interface by hand. The potentials have no explicit long-range electrostatics. PET-MAD's energies favour large dipoles more than r²SCAN's do, so it probably exaggerates differences between layers. The slab's free faces can set its gap. The melt's height is fixed by an assumed volume for each oxide, which the added thickness mostly repeats.", "note": "This is one small glass. Its step scatters from glass to glass by 0.6 to 1.2 V, depending on the layer, so only the mean of many is a prediction. A state's shares are as our DFT code divides it among the atoms, and another division would give other shares.", "caution": "Some of these results are doubtful; see the notes after them.", "zero_of_the_shifts": "The blank only adds HfO₂ to HfO₂, which should shift nothing, yet its vacuum step lies 0.21 ± 0.05 V from that of the stack with no layer, for an unknown cause. So the zero of these shifts is unsure by about that much, and those from the blank were mostly more negative than the measured ones. This layer's mean shift is negative from the blank and positive from the stack with no layer, so the calculation doesn't show which way it moves a threshold.", "threshold_shift_of_all_cells_V": {"mean": -0.063, "standard_error": 0.062, "cells": 128, "mean_from_the_stack_with_no_layer": 0.15}, "r2SCAN": {"vacuum_step_hafnia_less_silica_eV": -1.466, "slab_gap_eV": 4.51, "highest_filled_state_shares": {"O": 0.96, "Si": 0.0, "Hf": 0.03, "Ho": 0.01}, "lowest_empty_state_shares": {"O": 0.45, "Si": 0.0, "Hf": 0.53, "Ho": 0.02}, "threshold_shift_V": -0.194, "largest_force_left_eV_per_angstrom": 0.059, "dopants": {"Ho": {"effective_coordination_number": 5.57, "oxygen_bond_angstrom": 2.265, "share_of_its_oxygens_on_Si": 0.36, "share_of_its_oxygens_on_Hf": 0.91}}, "Si_O_Si_bridges": 43, "oxygens_on_one_Si": 10, "O_O_bonds": 0}, "structure_from_the_learned_potentials": {"cell_angstrom": [10.5, 10.5, 28.0], "elements": "O Si O O O O Si O O O Si O O O Si O O Si O Si O Si O O O Si O Si Si O Si Si O O O O Si O O O O O Si O O O O O Si Si Si Si O O O O O O O O Si O O Si Si Si O O Si O Si O O Hf O Hf Hf Hf Hf O Hf O Hf Hf O O Hf O Hf O Hf O Hf O O Hf O O O Hf O Hf O O O O O O O O O O Hf O O O O O O O O O O O Hf Hf Hf O Hf O O Hf O O O O Hf O Hf O Hf O O O O Ho O Ho O O Ho O Ho O", "tags": "0101000010011010010001010111010000100011110111101101010110111110100100111122112212211212121122221111122122211221212221111222122111121211122221211111111111", "positions_angstrom": [[2.121, 7.28, 5.332], [6.329, 9.308, 9.927], [10.264, 1.556, 8.066], [2.401, 2.679, 12.372], [2.691, 8.242, 7.821], [8.355, 8.876, 6.886], [4.831, 10.38, 6.215], [0.05, 10.174, 6.106], [5.397, 2.216, 11.819], [6.27, 8.581, 8.454], [0.687, 0.964, 6.843], [2.396, 8.984, 11.162], [1.304, 2.376, 10.055], [10.127, 7.461, 5.703], [3.307, 7.868, 15.372], [0.096, 8.623, 8.118], [5.405, 4.219, 6.481], [4.735, 5.513, 10.297], [1.073, 3.748, 7.671], [0.381, 2.865, 8.826], [3.674, 9.359, 5.637], [9.049, 3.794, 10.896], [3.021, 3.514, 5.808], [7.33, 8.538, 10.957], [0.8, 4.905, 5.348], [4.045, 3.118, 12.106], [4.231, 3.461, 13.707], [4.716, 9.894, 13.712], [0.868, 6.426, 5.915], [4.021, 4.112, 10.826], [1.425, 3.586, 6.096], [3.498, 0.993, 8.438], [4.831, 1.484, 5.741], [4.603, 10.494, 7.808], [6.67, 0.416, 10.188], [6.742, 6.724, 6.724], [9.913, 8.779, 6.656], [4.023, 2.496, 8.04], [3.372, 0.724, 10.013], [10.247, 3.357, 11.936], [7.538, 1.188, 12.731], [8.5, 5.195, 11.433], [6.857, 8.356, 6.968], [3.605, 6.616, 10.68], [1.473, 6.955, 12.523], [9.727, 3.827, 9.434], [5.98, 5.694, 11.311], [1.055, 6.288, 7.534], [2.211, 7.347, 11.18], [7.189, 5.456, 12.381], [1.317, 7.613, 8.424], [7.386, 8.464, 12.584], [0.813, 2.128, 5.693], [8.791, 9.152, 13.1], [2.126, 0.716, 7.585], [4.033, 0.122, 12.43], [0.306, 0.924, 12.181], [6.137, 9.443, 5.972], [7.797, 2.759, 10.715], [1.214, 7.118, 9.927], [3.634, 9.969, 11.012], [8.372, 1.283, 15.219], [7.005, 4.298, 13.478], [5.452, 5.758, 7.095], [6.848, 1.601, 11.311], [3.242, 7.932, 6.303], [4.287, 6.706, 6.488], [4.842, 9.077, 10.465], [4.372, 2.923, 6.497], [5.309, 5.519, 8.701], [0.954, 2.287, 11.639], [1.697, 7.629, 15.477], [3.629, 8.881, 16.627], [7.84, 0.568, 17.081], [2.687, 3.321, 20.647], [4.437, 4.735, 21.133], [2.341, 3.402, 14.734], [9.729, 3.41, 18.561], [4.437, 9.982, 21.147], [6.191, 5.847, 20.853], [4.362, 5.461, 17.061], [9.686, 3.317, 20.651], [0.937, 4.732, 21.133], [0.804, 0.707, 16.322], [9.735, 4.63, 17.018], [2.687, 0.595, 20.851], [9.717, 8.792, 18.586], [4.436, 8.608, 22.618], [9.426, 0.53, 13.589], [7.933, 3.359, 22.606], [4.571, 0.296, 17.111], [4.17, 6.506, 15.358], [9.688, 2.066, 22.235], [2.686, 8.569, 20.663], [4.434, 3.363, 22.604], [0.938, 9.98, 21.147], [0.628, 2.076, 17.88], [7.851, 4.54, 18.958], [2.67, 0.918, 16.896], [0.729, 6.007, 16.567], [0.423, 7.337, 18.102], [7.939, 4.733, 21.137], [0.937, 6.167, 22.664], [5.605, 6.807, 17.84], [4.438, 0.924, 22.664], [6.184, 3.322, 20.649], [6.185, 8.57, 20.664], [8.092, 2.099, 18.329], [4.417, 1.838, 18.59], [0.938, 0.922, 22.665], [0.94, 3.361, 22.604], [1.356, 4.98, 14.899], [2.687, 7.314, 22.242], [4.406, 4.363, 18.915], [7.943, 6.166, 22.667], [9.687, 0.59, 20.856], [6.189, 0.595, 20.853], [3.1, 3.646, 16.609], [1.059, 4.295, 19.037], [4.532, 9.614, 18.925], [0.979, 9.754, 19.047], [9.688, 5.845, 20.849], [9.685, 8.566, 20.662], [4.437, 6.168, 22.662], [6.161, 3.13, 18.422], [7.936, 9.98, 21.149], [6.188, 2.07, 22.234], [6.101, 1.74, 16.76], [2.625, 2.875, 18.454], [7.892, 9.918, 19.036], [2.618, 6.223, 17.596], [2.688, 2.071, 22.233], [0.246, 9.994, 14.687], [2.686, 5.847, 20.848], [6.153, 4.323, 16.744], [8.126, 7.506, 18.238], [6.338, 8.473, 18.572], [7.938, 0.921, 22.668], [9.689, 7.313, 22.242], [0.937, 8.608, 22.618], [6.189, 7.316, 22.244], [6.376, 9.655, 16.927], [7.932, 8.607, 22.62], [9.665, 10.168, 17.08], [0.872, 2.084, 14.914], [6.358, 2.452, 14.469], [9.609, 6.805, 15.613], [2.514, 8.231, 18.491], [4.915, 0.518, 14.858], [6.13, 9.207, 13.277], [7.889, 5.825, 16.96], [7.49, 6.92, 13.075], [0.102, 7.828, 13.964], [3.658, 8.728, 14.049]]}, "structure_after_r2SCAN": {"cell_angstrom": [10.5, 10.5, 28.0], "elements": "O Si O O O O Si O O O Si O O O Si O O Si O Si O Si O O O Si O Si Si O Si Si O O O O Si O O O O O Si O O O O O Si Si Si Si O O O O O O O O Si O O Si Si Si O O Si O Si O O Hf O Hf Hf Hf Hf O Hf O Hf Hf O O Hf O Hf O Hf O Hf O O Hf O O O Hf O Hf O O O O O O O O O O Hf O O O O O O O O O O O Hf Hf Hf O Hf O O Hf O O O O Hf O Hf O Hf O O O O Ho O Ho O O Ho O Ho O", "tags": "0101000010011010010001010111010000100011110111101101010110111110100100111122112212211212121122221111122122211221212221111222122111121211122221211111111111", "positions_angstrom": [[2.121, 7.28, 5.332], [6.473, 9.226, 9.925], [10.264, 1.556, 8.066], [2.605, 2.519, 12.244], [2.691, 8.242, 7.821], [8.355, 8.876, 6.886], [4.831, 10.38, 6.215], [0.05, 10.174, 6.106], [5.551, 2.022, 11.394], [6.27, 8.581, 8.454], [0.687, 0.964, 6.843], [2.515, 8.908, 11.142], [1.401, 2.38, 9.969], [10.127, 7.461, 5.703], [3.607, 7.499, 15.07], [0.096, 8.623, 8.118], [5.405, 4.219, 6.481], [4.834, 5.433, 10.292], [1.073, 3.748, 7.671], [0.381, 2.865, 8.826], [3.674, 9.359, 5.637], [9.211, 3.764, 10.946], [3.021, 3.514, 5.808], [7.416, 8.303, 10.88], [0.8, 4.905, 5.348], [4.278, 2.897, 11.911], [4.586, 3.08, 13.513], [4.869, 9.731, 13.578], [0.868, 6.426, 5.915], [4.109, 4.033, 10.776], [1.425, 3.586, 6.096], [3.498, 0.993, 8.438], [4.831, 1.484, 5.741], [4.603, 10.494, 7.808], [7.026, 0.264, 10.11], [6.742, 6.724, 6.724], [9.913, 8.779, 6.656], [4.023, 2.496, 8.04], [3.378, 0.686, 10.009], [10.45, 3.315, 11.932], [7.705, 1.073, 12.663], [8.652, 5.15, 11.504], [6.857, 8.356, 6.968], [3.76, 6.582, 10.653], [1.67, 6.778, 12.461], [9.814, 3.884, 9.46], [6.102, 5.509, 11.294], [1.055, 6.288, 7.534], [2.356, 7.273, 11.131], [7.288, 5.324, 12.396], [1.317, 7.613, 8.424], [7.516, 8.293, 12.503], [0.813, 2.128, 5.693], [8.967, 8.91, 12.958], [2.126, 0.716, 7.585], [4.091, 0.088, 12.432], [0.461, 0.842, 12.009], [6.137, 9.443, 5.972], [8.021, 2.683, 10.713], [1.301, 7.092, 9.917], [3.71, 9.943, 10.997], [8.756, 1.006, 15.065], [7.194, 4.143, 13.471], [5.452, 5.758, 7.095], [7.08, 1.474, 11.209], [3.242, 7.932, 6.303], [4.287, 6.706, 6.488], [4.989, 9.137, 10.505], [4.372, 2.923, 6.497], [5.309, 5.519, 8.701], [1.112, 2.225, 11.547], [1.992, 7.289, 15.288], [3.995, 8.475, 16.337], [8.252, 0.109, 16.844], [3.127, 2.828, 20.28], [4.878, 4.243, 20.766], [2.69, 2.972, 14.485], [10.113, 2.96, 18.204], [4.877, 9.49, 20.779], [6.632, 5.355, 20.485], [4.763, 5.005, 16.644], [10.126, 2.825, 20.284], [1.377, 4.24, 20.766], [1.208, 0.202, 16.113], [10.106, 4.159, 16.644], [3.127, 0.103, 20.483], [10.131, 8.247, 18.227], [4.876, 8.116, 22.251], [9.655, 0.276, 13.41], [8.373, 2.867, 22.238], [4.961, -0.135, 16.897], [4.463, 6.133, 14.991], [10.128, 1.574, 21.868], [3.126, 8.076, 20.296], [4.874, 2.871, 22.236], [1.378, 9.488, 20.779], [0.943, 1.568, 17.597], [8.247, 4.087, 18.581], [3.042, 0.498, 16.818], [1.107, 5.55, 16.324], [0.875, 6.778, 17.936], [8.379, 4.24, 20.769], [1.377, 5.674, 22.296], [6.087, 6.324, 17.346], [4.878, 0.432, 22.296], [6.624, 2.83, 20.282], [6.625, 8.078, 20.296], [8.511, 1.623, 18.096], [4.837, 1.402, 18.369], [1.378, 0.43, 22.298], [1.38, 2.869, 22.236], [1.763, 4.574, 14.668], [3.128, 6.821, 21.875], [4.903, 3.968, 18.551], [8.383, 5.674, 22.299], [10.127, 0.097, 20.488], [6.629, 0.103, 20.485], [3.562, 3.159, 16.315], [1.479, 3.819, 18.637], [4.957, 9.096, 18.616], [1.394, 9.27, 18.643], [10.129, 5.353, 20.481], [10.126, 8.074, 20.294], [4.877, 5.676, 22.295], [6.565, 2.691, 18.126], [8.376, 9.488, 20.781], [6.628, 1.578, 21.866], [6.516, 1.269, 16.579], [3.009, 2.344, 18.113], [8.32, 9.408, 18.685], [3.061, 5.76, 17.257], [3.128, 1.579, 21.865], [0.547, 9.69, 14.364], [3.126, 5.355, 20.48], [6.556, 3.795, 16.309], [8.533, 6.981, 17.952], [6.759, 7.967, 18.2], [8.378, 0.429, 22.301], [10.129, 6.821, 21.875], [1.378, 8.116, 22.251], [6.629, 6.824, 21.877], [6.776, 9.207, 16.609], [8.373, 8.115, 22.252], [10.038, 9.619, 16.719], [1.282, 1.647, 14.782], [6.651, 2.263, 14.473], [9.95, 6.437, 15.463], [2.925, 7.747, 18.16], [5.074, 0.282, 14.779], [6.322, 9.173, 13.126], [8.261, 5.363, 16.603], [7.488, 6.791, 13.109], [0.3, 7.58, 13.853], [3.907, 8.451, 13.79]]}, "notes_on_the_results": {"known_limit": "Where our DFT code holds a lanthanide's 4f shell in the core, it uses pslibrary's PAW files with an added f projector. That projector was set by agreement with VASP, so a repeat in VASP isn't wholly independent. "}, "run_times": ["melt and quench of 2 cells with the learned potential PET-MAD, 64 runs (154 atoms): 1,901 to 5,498 s each on 4 vCPUs (AMD EPYC, Intel Xeon).", "r²SCAN relaxation in our DFT code, 128 runs (154 atoms): 103 to 530 s each on 16 vCPUs (AMD EPYC, Intel Xeon).", "HSE06 single point in our DFT code, 4 runs (154 atoms): 610 to 1,066 s each on 16 vCPUs (AMD EPYC, Intel Xeon)."]}